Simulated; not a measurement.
{"formula": "MgO", "space_group": "Fm-3m", "property": "a dopant's or impurity's charge states, levels and formation energy", "of": {"defect": "interstitial Pd"}, "series": ["Guests between the atoms in MgO (Fm-3m)", "Pd between the atoms in different crystals"], "results": {"r²SCAN": {"method": {"name": "r²SCAN supercell at one k-point, searched from several starting structures in PBEsol, corrected for its size, and set against HSE06's band edges, with the energies of the states that are stable or nearly so from a larger supercell of 160 atoms", "program": "VASP 6.6.1 for the supercells and the alignment of the band edges, and our DFT code for the host's permittivities, gap in HSE06 and competing phases, with our own scripts for the search, the relaxations and the size correction", "known_error": "As it's run here, against 10 measured levels of interstitials (all in Si or Ge), this method was 0.08 eV off on average, or 7% of the gap (18% at worst), where guessing mid-gap is 27% off. Any that it didn't find in the gap (2) count as at its edge. That passed our mark. As it's run here, against 33 measured levels of 4d and 5d metals on a site (21 in Si or Ge), this method was 0.18 eV off on average, or 14% of the gap (35% at worst), and mostly too high, where guessing mid-gap is 26% off. Any that it didn't find in the gap (5) count as at its edge. That passed our mark. The tests of the method as it's run here weren't blind: the calculation, and our rules for which values count, were refined after results on those cases had been seen, though nothing was fitted to them. Formation energies were checked only for 8 interstitial 3d metals in Si, and were 0.43 eV (16%) from measured ones on average, and mostly too low.", "formation_energies": "They are VASP's, all lowered by 0.05 eV, which is our DFT code's difference from it on single points at a charge of 0, each with its own elements. That is because VASP's PAW files here are lighter."}, "values": {"host_band_gap_in_HSE06_eV": 6.54, "stable_charges": [3, 2, 1, 0], "transition_levels": [{"charges": "+3/+2", "above_valence_band_eV": 0.51, "below_conduction_band_eV": 6.03}, {"charges": "+2/+1", "above_valence_band_eV": 2.16, "below_conduction_band_eV": 4.38}, {"charges": "+1/0", "above_valence_band_eV": 3.12, "below_conduction_band_eV": 3.42}], "formation_energy_with_fermi_level_at_valence_band_top_eV": {"+4": 4.41, "+3": 3.91, "+2": 4.42, "+1": 6.58, "0": 9.7, "-1": 16.81}, "formation_energy_with_fermi_level_in_mid_gap_eV": 9.7, "growth_for_these_energies": {"favours_the_defect": "most", "chemical_potentials_from_elements_at_0_K_eV": {"Pd": 0.0}, "in_equilibrium_with": ["elemental Pd"]}, "unpaired_electrons": {"+3": 1, "+2": 0, "+1": 1, "0": 0}, "capture_of_a_carrier": {"charge_before": 1, "captures": "electron", "zero_phonon_line_eV": 3.42, "relaxation_energy_eV": 1.22, "mean_phonon_energy_meV": 68, "huang_rhys_factor": 18.0, "classical_barrier_to_nonradiative_capture_eV": 0.98, "emission_peak_if_radiative_eV": 2.19, "emission_width_at_300_K_eV": 0.73}}, "bader_charges": {"method": "Bader's partition of r²SCAN's density in our DFT code, on VASP's structures and spins, in units of e. They are usually much smaller than formal charges.", "by_the_cell's_charge": {"+3": {"guest": 0.85, "nearest_neighbours": [{"element": "Mg", "count": 2, "mean_charge": 1.7, "in_the_perfect_crystal": 1.74}, {"element": "O", "count": 4, "mean_charge": -1.43, "in_the_perfect_crystal": -1.74}]}, "+2": {"guest": 0.53, "nearest_neighbours": [{"element": "Mg", "count": 2, "mean_charge": 1.7, "in_the_perfect_crystal": 1.74}, {"element": "O", "count": 4, "mean_charge": -1.47, "in_the_perfect_crystal": -1.74}]}, "+1": {"guest": 0.13, "nearest_neighbours": [{"element": "Mg", "count": 2, "mean_charge": 1.69, "in_the_perfect_crystal": 1.74}, {"element": "O", "count": 2, "mean_charge": -1.5, "in_the_perfect_crystal": -1.74}]}, "0": {"guest": -0.41, "nearest_neighbours": [{"element": "Mg", "count": 2, "mean_charge": 1.68, "in_the_perfect_crystal": 1.74}, {"element": "O", "count": 2, "mean_charge": -1.54, "in_the_perfect_crystal": -1.74}]}}}, "second_code": {"method": "Our DFT code repeated the stable states in r²SCAN as single points on VASP's structures and spins, with its own PAW files and its own energies of the elements. It then searched each for a lower electronic state, with the spin free and the atoms held. The structures, the band edges, any change in a larger supercell and any hydrogen-like estimate are taken from the first calculation, so those aren't checked.", "levels_above_valence_band": {"(+3/+2)": {"VASP_eV": 0.51, "dft_eV": 0.54, "difference_as_percent_of_the_gap": 0.6}, "(+2/+1)": {"VASP_eV": 2.16, "dft_eV": 2.16, "difference_as_percent_of_the_gap": 0.1}, "(+1/0)": {"VASP_eV": 3.12, "dft_eV": 3.14, "difference_as_percent_of_the_gap": 0.3}}, "formation_energy_from_the_elements_in_mid_gap": {"VASP_eV": 9.75, "dft_eV": 9.7, "difference_as_percent": -0.5}, "search_by_charge": {"+3": "It found no state more than 0.05 eV lower.", "+2": "It found no state more than 0.05 eV lower.", "+1": "It found no state more than 0.05 eV lower.", "0": "It found no state more than 0.05 eV lower."}}, "g0w0": {"method": "Our DFT code ran G₀W₀ from r²SCAN, without spin–orbit coupling, on the host's own cell, with a k-mesh of 5×5×5, and on the defect's closed shells, with the supercell's 78 sites and one k-point. A closed shell's quasiparticle gives the level with the atoms held, and our own code corrects that for the cell's size, taking its charge as a point. VASP's energy of the relaxation that follows is added where an electron leaves, and subtracted where one arrives. A level that takes several electrons at once is the mean of its steps. These levels weren't converged in the cell's size or checked against measurements, and a d or f level can depend strongly on the functional from which G₀W₀ starts.", "host's_gap_eV": 8.15, "levels": {"(+3/+2)": {"r²SCAN's_level_as_percent_of_HSE06's_gap": 8, "G₀W₀'s_level_above_its_valence_band_eV": 0.69, "as_percent_of_its_gap": 8, "steps": [{"from_charge": 2, "to_charge": 3, "G₀W₀'s_level_with_the_atoms_held_eV": -0.24, "r²SCAN's_relaxation_energy_eV": 0.7, "change_in_a_larger_supercell_eV": 0.23}]}, "(+2/+1)": {"r²SCAN's_level_as_percent_of_HSE06's_gap": 33, "G₀W₀'s_level_above_its_valence_band_eV": 2.59, "as_percent_of_its_gap": 32, "steps": [{"from_charge": 2, "to_charge": 1, "G₀W₀'s_level_with_the_atoms_held_eV": 4.19, "r²SCAN's_relaxation_energy_eV": 1.63, "change_in_a_larger_supercell_eV": 0.03}]}, "(+1/0)": {"r²SCAN's_level_as_percent_of_HSE06's_gap": 48, "G₀W₀'s_level_above_its_valence_band_eV": 3.72, "as_percent_of_its_gap": 46, "steps": [{"from_charge": 0, "to_charge": 1, "G₀W₀'s_level_with_the_atoms_held_eV": 2.52, "r²SCAN's_relaxation_energy_eV": 1.16, "change_in_a_larger_supercell_eV": 0.05}]}}}}, "HSE06": {"method": {"name": "HSE06 supercell at one k-point, with the atoms relaxed from where r²SCAN left them after a search in PBEsol, and corrected for its size, with r²SCAN's changes of energy in a larger supercell of 160 atoms", "program": "Our DFT code, after the semilocal runs in VASP 6.6.1, with our own scripts for the search, the relaxations and the size correction", "known_error": "As it's run here, against 9 measured levels of interstitials (all in Si or Ge), this method was 0.13 eV off on average, or 12% of the gap (28% at worst), where guessing mid-gap is 26% off. Any that it didn't find in the gap (2) count as at its edge. That missed our pass mark, since it lacked over a fifth of the levels. It gave no value for 1 more. As it's run here, against 33 measured levels of 4d and 5d metals on a site (21 in Si or Ge), this method was 0.12 eV off on average, or 10% of the gap (32% at worst), and mostly too high, where guessing mid-gap is 26% off. Any that it didn't find in the gap (6) count as at its edge. That passed our mark. The tests of the method as it's run here weren't blind: the calculation, and our rules for which values count, were refined after results on those cases had been seen, though nothing was fitted to them."}, "values": {"host_band_gap_eV": 6.54, "stable_charges": [3, 2, 1, 0], "transition_levels": [{"charges": "+3/+2", "above_valence_band_eV": 0.22, "below_conduction_band_eV": 6.32}, {"charges": "+2/+1", "above_valence_band_eV": 2.04, "below_conduction_band_eV": 4.5}, {"charges": "+1/0", "above_valence_band_eV": 3.03, "below_conduction_band_eV": 3.51}], "capture_of_a_carrier": {"charge_before": 1, "captures": "electron", "zero_phonon_line_eV": 3.51, "relaxation_energy_eV": 1.27, "mean_phonon_energy_meV": 69, "huang_rhys_factor": 18.3, "classical_barrier_to_nonradiative_capture_eV": 0.99, "emission_peak_if_radiative_eV": 2.24, "emission_width_at_300_K_eV": 0.75}}}, "DD-RSH-CAM": {"method": {"name": "DD-RSH-CAM supercell at one k-point, with the atoms relaxed from where r²SCAN left them after a search in PBEsol, and corrected for its size, with r²SCAN's changes of energy in a larger supercell of 160 atoms", "program": "Our DFT code, after the semilocal runs in VASP 6.6.1, with our own scripts for the search, the relaxations and the size correction", "known_error": "As it's run here, against 9 measured levels of interstitials (all in Si or Ge), this method was 0.23 eV off on average, or 20% of the gap (54% at worst), and mostly too high, where guessing mid-gap is 26% off. Any that it didn't find in the gap (2) count as at its edge. That missed our pass mark, since it lacked over a fifth of the levels. It gave no value for 1 more. As it's run here, against 31 measured levels of 4d and 5d metals on a site (21 in Si or Ge), this method was 0.17 eV off on average, or 13% of the gap (32% at worst), and mostly too high, where guessing mid-gap is 25% off. Any that it didn't find in the gap (6) count as at its edge. That passed our mark. It gave no value for 2 more. The tests of the method as it's run here weren't blind: the calculation, and our rules for which values count, were refined after results on those cases had been seen, though nothing was fitted to them."}, "values": {"host_band_gap_eV": 8.53, "stable_charges": [3, 2, 1, 0, -1], "transition_levels": [{"charges": "+3/+2", "above_valence_band_eV": 1.44, "below_conduction_band_eV": 7.09}, {"charges": "+2/+1", "above_valence_band_eV": 3.31, "below_conduction_band_eV": 5.22}, {"charges": "+1/0", "above_valence_band_eV": 4.55, "below_conduction_band_eV": 3.98}, {"charges": "0/-1", "above_valence_band_eV": 8.45, "below_conduction_band_eV": 0.08}], "capture_of_a_carrier": {"charge_before": 0, "captures": "hole", "zero_phonon_line_eV": 4.55, "relaxation_energy_eV": 1.32, "mean_phonon_energy_meV": 69, "huang_rhys_factor": 19.1, "classical_barrier_to_nonradiative_capture_eV": 1.98, "emission_peak_if_radiative_eV": 3.23, "emission_width_at_300_K_eV": 0.76}}}}, "agreement": "The functionals r²SCAN, HSE06 and DD-RSH-CAM agree that this defect can turn positive (a donor level), but not on whether it can also turn negative (an acceptor level): in r²SCAN and HSE06 it is stable at a charge of +3, +2, +1 and 0; in DD-RSH-CAM at +3, +2, +1, 0 and −1. A level counts here however deep it is, and needn't dope the crystal. Of the levels that can be compared, (+3/+2) differs most: r²SCAN, HSE06 and DD-RSH-CAM put it 8%, 3% and 17% of the way up their gaps, and differ by 14% of the gap. These results aren't independent: the hybrids start from r²SCAN's structures and spins, or from each other's, and try no other charge, and r²SCAN takes HSE06's band edges.", "formation_energy_from_the_elements_in_mid_gap": {"about": "The guest comes from its element at 0 K, and any atom that it replaces returns to its own, so no compound limits their chemical potentials. The Fermi level is in the middle of HSE06's gap, and each method has its own lowest charge there. The elements have r²SCAN's structures and magnetic orders in each method, but for weak moments and moves worth under 0.05 eV, and any change that r²SCAN found in a larger supercell is added in each. Unless it's noted otherwise, the r²SCAN and rev-vdW-DF2 values are VASP's, shifted by our DFT code's difference from it on single points in r²SCAN. The HSE06 value comes from the same code and supercells as its levels, with no dispersion forces. The rev-vdW-DF2 value comes from single points in VASP on r²SCAN's structures and spins, at each charge within 0.5 eV of the lowest in r²SCAN. HSE06's and rev-vdW-DF2's formation energies haven't been checked against measurements. HSE06's value rests on elemental Pd, and a hybrid is poorly suited to a metal with partly filled d bands.", "r²SCAN": {"program": "VASP, shifted towards our DFT code", "charge": 0, "energy_eV": 9.7}, "HSE06": {"program": "our DFT code", "charge": 0, "energy_eV": 9.21, "by_charge_with_fermi_level_at_valence_band_top_eV": {"+3": 3.92, "+2": 4.14, "+1": 6.18, "0": 9.21}}, "rev-vdW-DF2": {"program": "VASP, shifted towards our DFT code", "charge": 0, "energy_eV": 9.72}, "agreement": {"on_the_sign": "they agree", "spread_eV": 0.51, "spread_as_percent_of_the_mean_size": 5}}, "explaining_quantities": {"about": "These are for the first supercell, and the charges that came out stable, except those whose energy is only an estimate. Each functional relaxes from the last one's structure, and stops once it's predicted to gain under 8 meV more (16 in r²SCAN, after its first step), so distances may be a few hundredths of an Å off its own minimum, or still the last one's. One k-point can split bonds that should be equal, by as much as 6% for a soft centre in a narrow gap, and so a splitting of that size doesn't show a real distortion. A guest's move off its site may be false too. Orbitals are Kohn–Sham ones at the supercell's one k-point, which misses the band edges, and count from that functional's own valence-band top with no correction for the cell's charge, so they aren't transition levels. The nearest atoms needn't all be bonded.", "host_band_edges_on_r²SCAN's_structure_with_the_mean_potentials_aligned": {"r²SCAN": {"valence_band_top_eV": 0.0, "conduction_band_bottom_eV": 5.66}, "HSE06": {"valence_band_top_eV": -0.84, "conduction_band_bottom_eV": 5.7}}, "host_static_permittivity_in_r²SCAN_principal_values": [9.8, 9.8, 9.8], "r²SCAN": {"moments_and_shares": "within VASP's atomic spheres", "by_charge": {"+3": {"nearest_atoms_Å": {"O": [1.91, 1.92, 2.18, 2.18], "Mg": [2.23, 2.23]}, "largest_move_of_a_host_atom_Å": 0.75, "the_cell's_moment_μB": 1, "moment_on_the_guest_μB": 0.47, "highest_filled_orbital": {"eV": -0.07, "percent_on_the_guest": 26}, "lowest_empty_orbital": {"eV": 0.64, "percent_on_the_guest": 53}}, "+2": {"nearest_atoms_Å": {"O": [1.92, 1.92, 2.2, 2.2], "Mg": [2.18, 2.18]}, "largest_move_of_a_host_atom_Å": 0.71, "the_cell's_moment_μB": 0, "highest_filled_orbital": {"eV": 0.29, "percent_on_the_guest": 50}, "lowest_empty_orbital": {"eV": 2.43, "percent_on_the_guest": 57}}, "+1": {"nearest_atoms_Å": {"O": [1.95, 1.95], "Mg": [2.14, 2.14]}, "largest_move_of_a_host_atom_Å": 0.66, "the_cell's_moment_μB": 1, "moment_on_the_guest_μB": 0.6, "highest_filled_orbital": {"eV": 1.57, "percent_on_the_guest": 55}, "lowest_empty_orbital": {"eV": 2.56, "percent_on_the_guest": 63}}, "0": {"nearest_atoms_Å": {"O": [1.98, 1.98], "Mg": [2.14, 2.14, 2.47, 2.47]}, "largest_move_of_a_host_atom_Å": 0.66, "the_cell's_moment_μB": 0, "highest_filled_orbital": {"eV": 2.31, "percent_on_the_guest": 64}, "lowest_empty_orbital": {"eV": 6.28, "percent_on_the_guest": 12}}}}, "HSE06": {"moments_and_shares": "Hirshfeld's and Voronoi's, in our DFT code", "by_charge": {"+3": {"nearest_atoms_Å": {"O": [1.89, 1.9, 2.14, 2.14], "Mg": [2.25, 2.25]}, "largest_move_of_a_host_atom_Å": 0.76, "the_cell's_moment_μB": 1, "moment_on_the_guest_μB": 0.48, "highest_filled_orbital": {"eV": -0.19, "percent_on_the_guest": 15}, "lowest_empty_orbital": {"eV": 1.92, "percent_on_the_guest": 47}}, "+2": {"nearest_atoms_Å": {"O": [1.9, 1.9, 2.16, 2.16], "Mg": [2.2, 2.2]}, "largest_move_of_a_host_atom_Å": 0.73, "the_cell's_moment_μB": 0, "highest_filled_orbital": {"eV": 0.24, "percent_on_the_guest": 36}, "lowest_empty_orbital": {"eV": 3.98, "percent_on_the_guest": 48}}, "+1": {"nearest_atoms_Å": {"O": [1.94, 1.94], "Mg": [2.16, 2.16]}, "largest_move_of_a_host_atom_Å": 0.67, "the_cell's_moment_μB": 1, "moment_on_the_guest_μB": 0.59, "highest_filled_orbital": {"eV": 1.65, "percent_on_the_guest": 42}, "lowest_empty_orbital": {"eV": 3.93, "percent_on_the_guest": 53}}, "0": {"nearest_atoms_Å": {"O": [1.96, 1.96], "Mg": [2.15, 2.15]}, "largest_move_of_a_host_atom_Å": 0.67, "the_cell's_moment_μB": 0, "highest_filled_orbital": {"eV": 2.51, "percent_on_the_guest": 50}, "lowest_empty_orbital": {"eV": 7.23, "percent_on_the_guest": 5}}}}, "DD-RSH-CAM": {"moments_and_shares": "Hirshfeld's and Voronoi's, in our DFT code", "by_charge": {"+3": {"nearest_atoms_Å": {"O": [1.89, 1.89, 2.1, 2.1], "Mg": [2.26, 2.26]}, "largest_move_of_a_host_atom_Å": 0.77, "the_cell's_moment_μB": 1, "moment_on_the_guest_μB": 0.56, "highest_filled_orbital": {"eV": -0.27, "percent_on_the_guest": 5}, "lowest_empty_orbital": {"eV": 4.55, "percent_on_the_guest": 52}}, "+2": {"nearest_atoms_Å": {"O": [1.89, 1.89, 2.11, 2.11], "Mg": [2.21, 2.21]}, "largest_move_of_a_host_atom_Å": 0.74, "the_cell's_moment_μB": 0, "highest_filled_orbital": {"eV": 0.28, "percent_on_the_guest": 33}, "lowest_empty_orbital": {"eV": 6.78, "percent_on_the_guest": 49}}, "+1": {"nearest_atoms_Å": {"O": [1.94, 1.94], "Mg": [2.16, 2.16]}, "largest_move_of_a_host_atom_Å": 0.67, "the_cell's_moment_μB": 1, "moment_on_the_guest_μB": 0.67, "highest_filled_orbital": {"eV": 1.63, "percent_on_the_guest": 39}, "lowest_empty_orbital": {"eV": 6.58, "percent_on_the_guest": 54}}, "0": {"nearest_atoms_Å": {"O": [1.96, 1.96], "Mg": [2.15, 2.15]}, "largest_move_of_a_host_atom_Å": 0.67, "the_cell's_moment_μB": 0, "highest_filled_orbital": {"eV": 2.85, "percent_on_the_guest": 51}, "lowest_empty_orbital": {"eV": 9.29, "percent_on_the_guest": 4}}, "-1": {"nearest_atoms_Å": {"O": [2.22, 2.23, 2.25, 2.25], "Mg": [2.23, 2.23, 2.24, 2.25]}, "largest_move_of_a_host_atom_Å": 0.44, "the_cell's_moment_μB": 1, "moment_on_the_guest_μB": 0.14, "highest_filled_orbital": {"eV": 6.94, "percent_on_the_guest": 15}, "lowest_empty_orbital": {"eV": 8.94, "percent_on_the_guest": 8}}}}}, "structure": {"host": {"relaxed_in": "r²SCAN", "relaxed_by": "our DFT code", "cell": {"a": 4.204}, "sites": [["Mg", "4a", 0, 0, 0], ["O", "4b", 0.5, 0.5, 0.5]], "starting_structure": "a measured one from the Crystallography Open Database"}, "defect_in_r²SCAN": {"supercell_vectors_Å": [[-6.306, 4.204, 6.306], [-6.306, -6.306, 4.204], [6.306, 4.204, 6.306]], "the_16_nearest_atoms_from_the_guest_by_charge_Å": {"+3": [["O", 1.36, -1.34, 0.0], ["O", -1.37, 1.34, 0.0], ["O", 0.94, 0.94, -1.73], ["O", -0.95, -0.93, 1.73], ["Mg", 1.58, 1.57, 0.07], ["Mg", -1.59, -1.57, -0.07], ["O", 1.03, 1.04, 1.91], ["O", -1.05, -1.03, -1.91], ["Mg", 1.17, -1.14, 2.12], ["Mg", 1.15, -1.16, -2.12], ["Mg", -1.18, 1.14, -2.12], ["Mg", -1.16, 1.17, 2.12], ["Mg", 1.09, -3.27, 0.01], ["Mg", -1.1, 3.28, -0.01], ["Mg", 3.29, -1.08, 0.0], ["Mg", -3.3, 1.09, 0.0]], "+2": [["O", -1.37, 0.0, 1.35], ["O", 1.37, 0.0, -1.35], ["Mg", 1.55, -0.18, 1.53], ["Mg", -1.55, 0.17, -1.53], ["O", -0.95, -1.75, -0.94], ["O", 0.95, 1.75, 0.94], ["O", 1.13, -2.09, 1.12], ["O", -1.13, 2.09, -1.12], ["Mg", -1.16, 2.11, 1.1], ["Mg", 1.16, -2.11, -1.1], ["Mg", -1.12, -2.11, 1.16], ["Mg", 1.12, 2.11, -1.16], ["Mg", -1.1, 0.01, 3.27], ["Mg", 1.09, -0.01, -3.27], ["Mg", 3.29, 0.0, -1.09], ["Mg", -3.29, 0.0, 1.09]], "+1": [["O", 1.39, -1.37, -0.01], ["O", -1.39, 1.37, -0.01], ["Mg", 1.52, 1.51, -0.02], ["Mg", -1.52, -1.51, 0.0], ["O", -1.1, -1.08, 2.04], ["O", 1.1, 1.09, 2.04], ["O", 1.09, 1.08, -2.05], ["O", -1.1, -1.09, -2.05], ["Mg", 1.13, -1.11, 2.09], ["Mg", -1.13, 1.12, 2.09], ["Mg", -1.13, 1.11, -2.1], ["Mg", 1.12, -1.12, -2.1], ["Mg", 1.1, -3.27, 0.0], ["Mg", -1.1, 3.27, -0.01], ["Mg", 3.29, -1.09, 0.0], ["Mg", -3.29, 1.09, -0.01]], "0": [["O", -1.41, -1.36, 0.23], ["O", 1.38, 1.4, 0.23], ["Mg", -1.48, 1.47, 0.44], ["Mg", 1.48, -1.46, 0.5], ["Mg", 1.1, 1.12, -1.9], ["Mg", -1.13, -1.09, -1.9], ["O", 1.13, -1.12, -1.95], ["O", -1.15, 1.14, -1.94], ["Mg", -1.08, -1.04, 2.28], ["Mg", 1.05, 1.08, 2.28], ["O", 1.13, -1.11, 2.43], ["O", -1.15, 1.15, 2.41], ["Mg", -1.1, -3.24, 0.25], ["Mg", 3.26, 1.1, 0.24], ["O", 1.07, -3.27, 0.27], ["Mg", 1.08, 3.28, 0.23]]}}}, "notes": {"on all the methods": ["Charges from +4 to −2 were calculated, in a supercell of 78 atoms whose images lie 9.9 Å apart. There, at one mean-value k-point, away from Γ, VASP relaxed 107 defect structures with PBEsol, and then, with r²SCAN, the best at each charge that the defect held. A relaxation stops, often at its first step in the second functional, once it is predicted to gain under 4 meV more in the first or 8 meV in the second (16 after its first step), and that gain is counted. One that runs out of steps may have up to 50 meV left. The size correction (after Kumagai and Oba) uses a static permittivity of 9.8. Of the structures in PBEsol, 72 began from random places, at charges of +4, +3, +2, +1, 0 and −1, and seven of these came to no usable end. Where PBEsol left other forms near the best there, the lowest few were relaxed in r²SCAN too. Last, ten in PBEsol began from the best structure of a nearby charge. That stage, with its finds carried to nearby charges, lowered the first supercell's own state by 0.08 eV at +2 and 0.51 eV at 0. Since the first supercell's size can decide between close structures, one more of them, at a charge of +1, was relaxed in r²SCAN in a larger one too. No clearly lower state came of that.", "Only its likeliest places and some random ones were calculated, so a lower one may have been missed.", "A guest that takes a host atom's site, and leaves that atom between the others, can count as this defect too, but the search often misses such forms. The values aren't compared with those of the two as separate defects, which may cost less.", "Only the nearest neighbours are listed, so longer bonds may be left out.", "Every value leaves out spin–orbit coupling, which in r²SCAN hardly changes the host's gap.", "The host was relaxed with its symmetry kept. On a coarser k-mesh that both codes took, VASP's gap with the supercell's PAW files differs from our DFT code's in HSE06 by −0.033 eV (−0.5%), and in DD-RSH-CAM by −0.105 eV (−1.2%). The conduction-band bottom is set by our DFT code's gap, so depths below it from VASP's cells would change by as much against VASP's own.", "DD-RSH-CAM's share of exact exchange comes from the electronic permittivity in r²SCAN, and wasn't made self-consistent. Fitted to the screening in the random-phase approximation on r²SCAN's bands, its inverse range is 1.47 Å⁻¹.", "The search can still miss a lower structure. In 91 settled defects of a random sample, twelve further random starting structures at each charge that they held lowered the least energy at some Fermi level by over 0.1 eV in 11, in r²SCAN's first supercell. The median of those falls was 0.4 eV (17% of the gap), and the largest 1.9 eV. Counting unstable charges too, 27 of 424 states fell by over 0.1 eV. This record's values include no such further random structures.", "At a charge of +2, the stage with random starts replaced the search's earlier state, for a gain of under 0.5 eV. That earlier state didn't go on to any larger supercell or hybrid, where it could be the lower. ", "To scale any error here, 0.1 eV is 1.5% of this crystal's gap in HSE06. The tests and other runs of ours that the methods' notes cite mostly used earlier builds of the programs."], "on r²SCAN": ["Aligned by the mean electrostatic potential, HSE06's valence-band top lies 0.84 eV below r²SCAN's, and its conduction-band bottom 0.04 eV above r²SCAN's, whose gap is 5.66 eV with the supercell's settings. Unless it is said below, a deep level stays put while those edges move, so its depth changes by that edge's shift.", "With r²SCAN, VASP also relaxed the states that are stable or nearly so in a larger supercell, of 160 atoms whose images lie 12.6 Å apart, and corrected them likewise. That changed their energies by −0.45 eV at +3, −0.22 eV at +2, −0.18 eV at +1 and −0.13 eV at 0. The results include those changes, while the structures and the relaxation that follows a capture are the first cell's. Any other charge takes the change of the nearest one that was repeated. Counting from the valence-band top, the first cell alone gave (+3/+2) at 0.27 eV; (+2/+1) at 2.13 eV; (+1/0) at 3.07 eV. A still larger cell might move (+3/+2) and the formation energy by up to as much again, either way.", "At a charge of +2, it has 4 O at 1.92 to 2.20 Å and 2 Mg at 2.18 Å, and 2 Mg atoms have moved 0.7 Å away from it. At a charge of +1, with one unpaired electron and 63% of the atoms' spin on one Pd, it has 2 O at 1.95 Å and 2 Mg at 2.14 Å. At a charge of +3, with one unpaired electron and 47% of the atoms' spin on one Pd, it has 4 O at 1.91 to 2.18 Å and 2 Mg at 2.23 Å, and 2 Mg atoms have moved 0.7 Å away from it. At a charge of 0, it has 2 O at 1.98 Å and 2 Mg at 2.14 Å.", "At a charge of +1 the defect can capture an electron from the conduction-band bottom, which frees 3.42 eV. The atoms then move, by 3.4 amu^½ Å in mass-weighted distance, and give 1.22 eV to phonons, so the emission peaks at 2.19 eV. Of that relaxation, 0.50 eV is the correction for the cell's size, mostly for the ions' polarisation beyond it. The motion and its forces are only those within the cell. By the forces that set off that motion, the phonons' mean energy is 68 meV, and so the Huang–Rhys factor is 18. That makes the band 0.68 eV wide at half its height in the cold, and 0.73 eV at 300 K. The two states' parabolas cross 0.98 eV up, which is the classical barrier to capture without light. Any error in HSE06's gap passes into these energies. Stiff modes rule the phonons' mean energy, so the Huang–Rhys factor is a lower bound. This isn't the light of a transition within Pd's own d or f shells, which wasn't calculated. In our tests of an earlier version of this method in GaN, emission peaks were 0.15 to 0.9 eV too low, or 4 to 26% of its gap.", "Where Pd has a partly filled d or f shell, its levels are less sure, since r²SCAN misplaces such a shell.", "With the Fermi level at the valence-band top, the formation energy is 23.95 eV at a charge of −2. By these runs that charge is never stable, and in a larger cell the defect may not keep it.", "At a charge of +4, where it isn't stable, the last carriers may be the band's own, which only so small a cell holds near the defect. The size correction reaches 4.6 eV in the first supercell, so the energy at a charge of +4 and +3 is less sure. The level (+3/+2) lies inside r²SCAN's own valence band, and would leave the gap if it moved with that edge to HSE06's. HSE06 often makes so wide a gap too narrow, by a few tenths of an eV or, in the widest, by over 2 eV, so levels may lie further from one edge or both than is given, and one just inside the true gap may be missed. The edges' error also passes into the formation energies of charged states, and of those with a shallow or localised carrier.", "The chemical potentials rest on energies at 0 K in r²SCAN, by our DFT code, of the elements, the host and any competing phases, each relaxed within its symmetry and searched for lower magnetic states in small cells. Those phases were picked from lists of known and predicted crystals by earlier calculations and learned potentials' estimates, so one may have been missed. Unmeasured cells that seem to be only the host with a little of the guest weren't counted."], "on HSE06": ["Our DFT code then relaxed the perfect cell and seven of the defect's structures in HSE06, on the same lattice. The perfect cell's atoms hardly moved. The valence-band top is the perfect cell's highest level, moved by HSE06's step from its k-point to the true top, and the gap of 6.5 eV is HSE06's by our DFT code.", "At each structure's end our DFT code searched for a lower electronic state, with the net spin free. The atoms were held in that search, so it can miss a state that is lower only once they have moved. For the states that count it found none more than 0.03 eV lower.", "With r²SCAN, VASP also relaxed the states that are stable or nearly so in a larger supercell, of 160 atoms whose images lie 12.6 Å apart, and corrected them likewise. That changed their energies by −0.45 eV at +3, −0.22 eV at +2, −0.18 eV at +1 and −0.13 eV at 0. HSE06 wasn't run in that cell, and its energies at those charges are given the same changes. A still larger cell might move a level by up to as much again, either way. Any other charge takes the change of the nearest one that was repeated.", "As the Fermi level rises through the gap, the defect's charge goes from +3 to +2, then +1, then 0. (+3/+2) lies 0.22 eV above the valence-band top and 6.32 eV below the conduction-band bottom. (+2/+1) lies 2.04 eV above the valence-band top and 4.50 eV below the conduction-band bottom. (+1/0) lies 3.03 eV above the valence-band top and 3.51 eV below the conduction-band bottom. No negative state was found to be stable in the gap.", "Counting from the valence-band top, the study from r²SCAN's energies, in the same gap, has (+3/+2) at 0.50 eV; (+2/+1) at 2.16 eV; (+1/0) at 3.12 eV.", "At a charge of +2, it has 4 O at 1.90 to 2.16 Å and 2 Mg at 2.20 Å, and 2 Mg atoms have moved 0.7 Å away from it. At a charge of +3, with one unpaired electron and 47% of the atoms' spin on one Pd, it has 4 O at 1.89 to 2.14 Å and 2 Mg at 2.25 Å, and 2 Mg atoms have moved 0.8 Å away from it. At a charge of +1, with one unpaired electron and 60% of the atoms' spin on one Pd, it has 2 O at 1.94 Å and 2 Mg at 2.16 Å. At a charge of 0, it has 2 O at 1.96 Å and 2 Mg at 2.15 Å.", "The defect's own relaxation in HSE06 gained 0.15 eV at +4, 0.04 eV at +3, 0.04 eV at +2, 0.02 eV at +1, 0.02 eV at 0, 0.01 eV at −1 and 0.02 eV at −2.", "At a charge of +1 the defect can capture an electron from the conduction-band bottom, which frees 3.51 eV. The atoms then move, by 3.5 amu^½ Å in mass-weighted distance, and give 1.27 eV to phonons, so the emission peaks at 2.24 eV. Of that relaxation, 0.51 eV is the correction for the cell's size, mostly for the ions' polarisation beyond it. The motion and its forces are only those within the cell. By the forces that set off that motion, the phonons' mean energy is 69 meV, and so the Huang–Rhys factor is 18. That makes the band 0.70 eV wide at half its height in the cold, and 0.75 eV at 300 K. The two states' parabolas cross 0.99 eV up, which is the classical barrier to capture without light. Any error in HSE06's gap passes into these energies. Stiff modes rule the phonons' mean energy, so the Huang–Rhys factor is a lower bound. This isn't the light of a transition within Pd's own d or f shells, which wasn't calculated. This hybrid's light, as it's calculated here, wasn't checked against measurement.", "Where Pd has a partly filled d or f shell, its levels are less sure, since its starting structures and spins come from semilocal functionals, and a hybrid too can misplace such a shell. That near the valence-band top, and at so high a charge, (+3/+2) may not lie in the gap at all, given the error of the correction for the cell's size.", "HSE06 often makes so wide a gap too narrow, by a few tenths of an eV or, in the widest, by over 2 eV, so levels may lie further from one edge or both than is given, and one just inside the true gap may be missed."], "on DD-RSH-CAM": ["Our DFT code then relaxed the perfect cell and seven of the defect's structures in DD-RSH-CAM, on the same lattice. The perfect cell's atoms hardly moved. The valence-band top is the perfect cell's highest level, moved by DD-RSH-CAM's step from its k-point to the true top, and the gap of 8.5 eV is DD-RSH-CAM's by our DFT code. DD-RSH-CAM's share of exact exchange falls from 100% at short range to 33% at long range, which is the inverse of the crystal's electronic permittivity, and is half way between at 0.3 Å.", "At each structure's end our DFT code searched for a lower electronic state, with the net spin free. The atoms were held in that search, so it can miss a state that is lower only once they have moved. For the states that count it found none more than 0.03 eV lower.", "With r²SCAN, VASP also relaxed the states that are stable or nearly so in a larger supercell, of 160 atoms whose images lie 12.6 Å apart, and corrected them likewise. That changed their energies by −0.45 eV at +3, −0.22 eV at +2, −0.18 eV at +1 and −0.13 eV at 0. DD-RSH-CAM wasn't run in that cell, and its energies at those charges are given the same changes. A still larger cell might move a level by up to as much again, either way. Any other charge takes the change of the nearest one that was repeated.", "As the Fermi level rises through the gap, the defect's charge goes from +3 to +2, then +1, then 0, then −1. (+3/+2) lies 1.44 eV above the valence-band top and 7.09 eV below the conduction-band bottom. (+2/+1) lies 3.31 eV above the valence-band top and 5.22 eV below the conduction-band bottom. (+1/0) lies 4.55 eV above the valence-band top and 3.98 eV below the conduction-band bottom. (0/−1) lies 8.45 eV above the valence-band top and 0.08 eV below the conduction-band bottom.", "Counting from the valence-band top, the study from r²SCAN's energies, in HSE06's gap of 6.5 eV, has (+3/+2) at 0.50 eV; (+2/+1) at 2.16 eV; (+1/0) at 3.12 eV. That puts (+3/+2) 6.03 eV, (+2/+1) 4.38 eV and (+1/0) 3.42 eV below HSE06's conduction-band bottom.", "At a charge of +2, it has 4 O at 1.89 to 2.11 Å and 2 Mg at 2.21 Å, and 2 Mg atoms have moved 0.7 Å away from it. At a charge of +3, with one unpaired electron and 52% of the atoms' spin on one Pd, it has 4 O at 1.89 to 2.10 Å and 2 Mg at 2.26 Å, and 2 Mg atoms have moved 0.8 Å away from it. At a charge of +1, with one unpaired electron and 67% of the atoms' spin on one Pd, it has 2 O at 1.94 Å and 2 Mg at 2.16 Å. At a charge of 0, it has 2 O at 1.96 Å and 2 Mg at 2.15 Å. At a charge of −1, with one unpaired electron and 42% of the atoms' spin on one Pd and four O, it has 4 O at 2.22 to 2.25 Å and 4 Mg at 2.24 Å.", "The defect's own relaxation in DD-RSH-CAM gained 0.54 eV at +4, 0.16 eV at +3, 0.12 eV at +2, 0.04 eV at +1, 0.03 eV at 0, 0.02 eV at −1 and 0.02 eV at −2.", "At a charge of 0 the defect can capture a hole from the valence-band top, which frees 4.55 eV. The atoms then move, by 3.5 amu^½ Å in mass-weighted distance, and give 1.32 eV to phonons, so the emission peaks at 3.23 eV. Of that relaxation, 0.51 eV is the correction for the cell's size, mostly for the ions' polarisation beyond it. The motion and its forces are only those within the cell. By the forces that set off that motion, the phonons' mean energy is 69 meV, and so the Huang–Rhys factor is 19. That makes the band 0.71 eV wide at half its height in the cold, and 0.76 eV at 300 K. The two states' parabolas cross 2.0 eV up, which is the classical barrier to capture without light. Any error in DD-RSH-CAM's gap passes into these energies. Stiff modes rule the phonons' mean energy, so the Huang–Rhys factor is a lower bound. This isn't the light of a transition within Pd's own d or f shells, which wasn't calculated. This hybrid's light, as it's calculated here, wasn't checked against measurement.", "Where Pd has a partly filled d or f shell, its levels are less sure, since its starting structures and spins come from semilocal functionals, and a hybrid too can misplace such a shell.", "The level (0/−1) lies so near the conduction-band bottom that the charge −1 may not be stable. In our tests on oxides of Zn, Cd or main-group metals, DD-RSH-CAM's gap was usually wider than the measured one, in nine of them by 0.7 eV on average. So this gap may be too wide, and levels may lie nearer one edge or both than is given."]}, "run_times": ["HSE06 single point, with a search for lower states, in our DFT code, 2 runs (78 to 79 atoms): 117 to 170 s each on 8 vCPUs (AMD EPYC).", "HSE06 relaxation, with a search for lower states, in our DFT code, 9 runs (78 to 79 atoms): 87 to 1,871 s each on 8 vCPUs (AMD EPYC, Intel Xeon).", "HSE06 band edges of the host in our DFT code (2 atoms): 5 s on 16 vCPUs (AMD EPYC).", "DD-RSH-CAM single point, with a search for lower states, in our DFT code, 2 runs (78 to 79 atoms): 275 to 663 s each on 8 vCPUs (AMD EPYC).", "DD-RSH-CAM relaxation, with a search for lower states, in our DFT code, 9 runs (78 to 79 atoms): 150 to 4,132 s each on 8 vCPUs (AMD EPYC, Intel Xeon).", "DD-RSH-CAM band edges of the host in our DFT code (2 atoms): 6 s on 16 vCPUs (AMD EPYC).", "HSE06 single point of a reference in our DFT code (1 atoms): 21 s on 8 vCPUs (AMD EPYC).", "r²SCAN single point, with a search for lower states, in our DFT code, 5 runs (78 to 79 atoms): 36 to 101 s each on 8 vCPUs (AMD EPYC, Intel Xeon).", "r²SCAN single point of a reference in our DFT code (1 atoms): 3 s on 8 vCPUs (AMD EPYC).", "G₀W₀ of the host in our DFT code (2 atoms): 4 s on 32 vCPUs (AMD EPYC).", "G₀W₀ of a doped supercell in our DFT code, 2 runs (79 atoms): 351 to 352 s each on 16 vCPUs (Intel Xeon)."]}